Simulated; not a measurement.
{"formula": "La2RuIn", "space_group": "Cmcm", "property": "optical response and colour of a metal", "method": {"name": "r²SCAN", "program": "dft", "known_error": "In our tests on 21 metals, its reflectance near 633 nm missed the measured one by 4 percentage points in the median, but by 19 to 28 in copper, TiN and AuAl₂, and in an earlier test by 38 in VN."}, "notes": ["The spectrum is that of independent particles, without local fields or spin–orbit coupling. The free electrons' damping isn't calculated, but taken as 0.1 eV. The transitions between bands are smeared by 0.1 eV, and their lifetimes, which would smooth peaks and dips, are left out.", "A reflectance is a flat surface's at normal incidence, and the colour is that of its mirror reflection in daylight. They and ε are means over polarisations. The film is free-standing and has that mean ε, and the sunlight is AM1.5G. The sphere is far smaller than the wavelength, and a value for a range is a mean over photon energy. The dip is the lowest clear local minimum from 390 to 750 nm, and its place is only rough.", "r²SCAN misplaces the f levels of La, so the transitions from or to them are unreliable.", "The lowest plasmon is taken as the first energy at which ε₁ rises through zero with an ε₂ under 2, or under 5 if that zero is sharp. The strongest peak of energy loss can lie far higher. Over 8 eV ε₁ often grazes zero, so the plasmon can be many eV wide, and another zero could have counted. Its energy hasn't been tested against measurement."], "structure": {"cell": {"a": 4.023, "b": 15.544, "c": 7.384}, "sites": [["La", "8f", 0, 0.1445, 0.0038], ["Ru", "4c", 0, 0.6841, 0.25], ["In", "4c", 0, 0.506, 0.25]], "relaxed_in": "r²SCAN", "starting_structure": "a calculated one from the Alexandria database"}, "values": {"unscreened_plasma_energy_of_free_electrons_eV": 3.09, "least_unscreened_plasma_energy_over_polarisations_eV": 1.78, "polarisation_of_plasmon_and_onset": "along c", "lowest_plasmon_eV": 11.8, "interband_onset_eV": null, "reflectance_percent": {"450 nm": 51, "550 nm": 52, "633 nm": 53, "650 nm": 53}, "permittivity_at_633_nm": {"ε1": 2.2, "ε2": 21}, "dip_in_reflectance": {"wavelength_nm": 390, "reflectance_percent": 48}, "interband_ε2": {"0.5 eV": 48, "0.75 eV": 32, "1 eV": 25, "1.25 eV": 23, "1.5 eV": 24, "2 eV": 21, "3 eV": 14, "5 eV": 7.0}, "colour_CIELAB": {"L*": 78, "a*": 0, "b*": 2, "C*": 2}, "sunlight_absorbed_by_an_opaque_piece_percent": 45, "daylight_through_a_10_nm_film_percent": 23, "width_of_hyperbolic_range_eV": 0.0, "absorption_of_a_small_sphere_in_water_um2_per_um3": {"400 to 700 nm": 15, "700 to 1350 nm": 5.5}, "mean_interband_ε2_from_800_to_2500_nm": 28}, "ground_state": {"method": "r²SCAN", "program": "dft", "energy_above_hull_meV_per_atom": 74, "magnetic_order": "none"}, "notes_on_the_results": {"notes": ["The free electrons' plasma energy is 3.09 eV (3.2 along a, 1.8 along b and 3.9 along c). The plasmon is given for light polarised along c, where the crystal conducts best. That polarisation's ε₁ first rises through zero at 1.19 eV, but with an ε₂ of 21 that is too damped to count as a plasmon. The lowest zero that is sharp, or has little loss, is the plasmon at 11.80 eV.", "For light polarised along c, the ε₂ of the transitions between bands is already over 1 at 0.3 eV, the lowest energy that is looked at, so no onset is given. A clear window, in which it stays under 1 just above the plasmon, is looked for only where the plasmon lies under 5 eV.", "At 633 nm, by axis, ε is 5.1 + 26i along a, −1.8 + 20i along b and 3.2 + 18i along c. Depending on the polarisation, it reflects 55% along a, 55% along b and 50% along c, a contrast of 6 points by the unrounded values.", "The absorption of a small sphere of it in water has no strong, clear peak between 0.5 and 5 eV, but rises to 75 μm² per μm³ by 5 eV. The sphere's plasmon needs ε₁ near −3.5 and a small ε₂.", "From 1.87 eV to 3.33 eV, ε₁ is negative for one polarisation and positive for another, and that is the widest of several such stretches. But to count as hyperbolic it has to be larger in size than ε₂ in both, and no such range is 0.05 eV wide. Within that stretch it comes nearest at 2.72 eV, where ε is −5.8 + 15i along a, −0.87 + 13i along b and 3.9 + 17i along c.", "The remaining notes are on the crystal's structure and ground state.", "Another structure of this formula, one built by analogy with a form of Ce₂RuAl, in space group P6_3cm, lies 49 meV per atom below the crystal."]}, "run_times": {"this_property": ["r²SCAN single point with independent-particle optics (8 atoms, 270 k-points, 173 bands, k·p interpolation between the k-points): 4.3 min on 4 vCPUs (Intel Xeon)."]}}